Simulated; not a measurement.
{"reaction": "Mg(iPr)2 → Mg(iPr) + iPr", "what": "Loss of iPr from diisopropylmagnesium as a radical, in the gas", "ligands": {"iPr": "isopropyl"}, "about": "Each species is calculated as one uncharged molecule in vacuum, in its lowest form found, whatever its form in a real solid, liquid or vapour. Molecules are chosen to fill series, and some have never been made.", "series": ["Loss of iPr from M(iPr)2 as a radical, in the gas", "Loss of X from MgX2 as a radical, in the gas", "Loss of iPr from Mg(iPr)Z as a radical, in the gas"], "method": {"program": "The DFT code, in Gaussian basis sets, with all electrons and scalar relativity (X2C).", "structures": "Shapes, conformers and spins were searched with the learned potential OrbMol-v2. The lowest few of each spin were then relaxed in PBE0-D3(BJ), which also gave the harmonic vibrations. That used x2c-TZVPPall on C and H, and the energies' basis on other atoms.", "energies": "Single points on those structures, each with a search for lower electronic states, in x2c-TZVPPall (quadruple zeta from K on) with added diffuse functions, and with no counterpoise correction. Open shells are unrestricted, and so is a singlet where that lowers it. Each species has the spin that is lowest in ωB97M-V, which is the main method. ωB97M(2) is a double hybrid.", "CCSD(T)": "On restricted Hartree–Fock orbitals, in x2c-TZVPPall, plus MP2's change on going to x2c-QZVPPall with added diffuse functions. Hf to Hg instead have cc-pwCVTZ-PP and cc-pwCVQZ-PP, with core potentials. The valence is correlated, with any shells just under it, and the rest is frozen. It isn't extrapolated to a complete basis.", "thermal_terms": "An ideal gas at 1 bar, of rigid rotors with PBE0-D3(BJ)'s unscaled harmonic vibrations. The entropy of modes under about 100 cm⁻¹ is damped by Grimme's formula. Only one conformer counts, so entropies and free energies of floppy molecules are rough. All the methods share these terms, and the spin–orbit shift.", "charges_and_bond_orders": "Intrinsic charges and spin populations come from the DFT code's own form of intrinsic atomic orbitals, and bond orders are Wiberg–Mayer indices in similar orbitals.", "spin_orbit_coupling": "Only degenerate radicals' first-order lowering is counted, from their PBE0 orbitals, or for a free atom from the DFT code's built-in PBE atom."}, "check_against_measurements": "This reaction counts as unchecked, as the check had too few cases like it. On 36 measured main-group bond enthalpies (nearly all to H, halogens or alkyls, and none of them to Ga or In), ωB97M-V is off by a mean of 10 kJ/mol (3.1%), and passes the marks that were set beforehand.", "check_of_the_search": "Of 139 random reactions that were searched again, with 2.5 times the effort and other random starts, 0 of 263 species and 2 of 32 saddles came out over 4 kJ/mol lower. The largest fall in a barrier was 41 kJ/mol (13%). The reaction enthalpies moved by a mean of 0.1 kJ/mol (0.04%). That leaves out 1 whose repeat hadn't ended.", "products_less_reactants": {"enthalpy_at_298_K_kJ_per_mol": {"ωB97M-V": 207.2, "PBE0-D3(BJ)": 182.5, "r²SCAN-D4": 170.2, "ωB97M(2)": 206.6, "CCSD(T)": 210.7}, "agreement": "The 5 values agree on its sign. They span 41 kJ/mol, or 20% of ωB97M-V's.", "its_parts_kJ_per_mol": {"ωB97M-V electronic energy": 216.6, "spin–orbit shift": 0.0, "PBE0-D3(BJ) zero-point energy": -11.0, "heating to 298 K": 1.6}, "PBE0-D3(BJ)_entropy_at_298_K_J_per_mol_K": 173, "ωB97M-V_Gibbs_energy_at_1_bar_kJ_per_mol": {"298 K": 156, "500 K": 118, "700 K": 81}, "D3(BJ)_dispersion's_part_of_PBE0's_value_kJ_per_mol": 5.3}, "the_broken_bond_in_PBE0-D3(BJ)": {"ligand": "iPr", "distances_Å": {"Mg–C": 2.119}, "bond_order": 0.47, "relaxed_force_constant_N_per_m": 140, "ligand's_intrinsic_charge_e": -0.67, "ligand's_Bader_charge_e": -0.76, "electronic_energy_to_part_the_unrelaxed_fragments_kJ_per_mol": 236, "their_relaxation_afterwards_kJ_per_mol": {"the rest": -2, "the ligand": -43}}, "ceilings_on_the_rate": {"method": "A rough ceiling, as no path was searched: the equilibrium constant, times the rate at which the two products would rejoin if every collision of hard spheres 5 Å across did so, and at most kT/h. A barrier to rejoining, a change of spin or the need to line up makes the real rate lower, perhaps by powers of ten. It's the forward rate alone, in the high-pressure limit, so a small molecule at a reactor's pressure can be far slower, and a surface far faster. The rates aren't checked against measurements, and an error of 10 kJ/mol changes one 8-fold at 300 °C. The methods share their entropies, whose error can be tenfold too, and isn't in the spread.", "200 °C": {"log10_of_the_rate_per_s": {"ωB97M-V": -3.8, "PBE0-D3(BJ)": -1.0, "r²SCAN-D4": 0.3, "ωB97M(2)": -3.7, "CCSD(T)": -4.1}, "spread_across_methods_in_powers_of_ten": 4.5, "in_ωB97M-V": {"set_by": "the products' parting", "ΔH_kJ_per_mol": 206, "log10_of_the_prefactor_of_exp(−ΔH/RT)_per_s": 19.0}}, "300 °C": {"log10_of_the_rate_per_s": {"ωB97M-V": 0.3, "PBE0-D3(BJ)": 2.5, "r²SCAN-D4": 3.6, "ωB97M(2)": 0.3, "CCSD(T)": -0.1}, "spread_across_methods_in_powers_of_ten": 3.7, "in_ωB97M-V": {"set_by": "the products' parting", "ΔH_kJ_per_mol": 205, "log10_of_the_prefactor_of_exp(−ΔH/RT)_per_s": 18.9}}, "400 °C": {"log10_of_the_rate_per_s": {"ωB97M-V": 3.1, "PBE0-D3(BJ)": 5.0, "r²SCAN-D4": 6.0, "ωB97M(2)": 3.1, "CCSD(T)": 2.8}, "spread_across_methods_in_powers_of_ten": 3.1, "in_ωB97M-V": {"set_by": "the products' parting", "ΔH_kJ_per_mol": 204, "log10_of_the_prefactor_of_exp(−ΔH/RT)_per_s": 18.9}}}, "species": [{"species": "Mg(iPr)2", "name": "diisopropylmagnesium", "formula": "C6H14Mg", "spin": "singlet", "starts_relaxed": {"by the learned potential": 32, "by DFT, until clearly higher": 3}, "in_PBE0-D3(BJ)": {"bonds_to_the_centre": [{"ligand": "iPr", "count": 2, "distances_Å": {"Mg–C": 2.119}, "bond_order": 0.47, "relaxed_force_constant_N_per_m": 140, "ligand's_intrinsic_charge_e": -0.67}], "angles_degrees": {"C–Mg–C": [179]}, "centre's_charge_e": {"intrinsic": 1.33, "Bader": 1.51}, "dipole_moment_D": 0.43, "highest_filled_level_eV": -5.58, "orbital_gap_eV": 4.88, "zero_point_energy_kJ_per_mol": 481.4, "entropy_at_298_K_J_per_mol_K": 435, "strongest_harmonic_infrared_bands_[cm⁻¹,km/mol]": [[567, 45], [2976, 370], [2993, 56], [3045, 151], [3082, 156]], "atoms_Å": "Mg 0.000 0.000 0.000; C -2.373 -0.157 -1.913; C -1.815 0.737 -0.808; C -2.876 0.980 0.263; H -3.304 0.251 -2.335; H -2.618 -1.159 -1.544; H -1.675 -0.284 -2.746; H -1.575 1.709 -1.260; H -3.155 0.055 0.780; H -3.805 1.382 -0.168; H -2.549 1.688 1.030; C 1.535 -1.784 1.939; C 1.793 -0.748 0.847; C 2.702 0.360 1.373; H 2.473 -2.178 2.357; H 0.962 -2.643 1.579; H 0.980 -1.359 2.783; H 2.329 -1.255 0.032; H 2.227 0.932 2.178; H 2.987 1.077 0.597; H 3.635 -0.043 1.793"}}, {"species": "Mg(iPr)", "name": "isopropylmagnesium", "formula": "C3H7Mg", "spin": "doublet", "⟨S²⟩_in_ωB97M-V": 0.758, "starts_relaxed": {"by the learned potential": 16, "by DFT, until clearly higher": 1}, "in_PBE0-D3(BJ)": {"bonds_to_the_centre": [{"ligand": "iPr", "count": 1, "distances_Å": {"Mg–C": 2.176}, "bond_order": 0.52, "relaxed_force_constant_N_per_m": 98, "ligand's_intrinsic_charge_e": -0.61}], "centre's_charge_e": {"intrinsic": 0.61, "Bader": 0.65}, "centre's_intrinsic_spin_population": 0.61, "dipole_moment_D": 0.45, "highest_filled_level_eV": -4.6, "orbital_gap_eV": 2.57, "zero_point_energy_kJ_per_mol": 239.3, "entropy_at_298_K_J_per_mol_K": 322, "strongest_harmonic_infrared_bands_[cm⁻¹,km/mol]": [[1123, 132], [2980, 182], [3017, 19], [3052, 53], [3091, 63]], "atoms_Å": "Mg 0.000 0.000 0.000; C -1.040 2.485 -1.482; C 0.202 1.610 -1.450; C 0.551 1.072 -2.827; H -1.925 1.928 -1.805; H -0.925 3.319 -2.189; H -1.272 2.923 -0.507; H 1.046 2.195 -1.065; H 1.473 0.485 -2.828; H -0.241 0.432 -3.229; H 0.688 1.887 -3.553"}}, {"species": "iPr", "name": "isopropyl radical", "formula": "C3H7", "smiles": "C[CH]C", "spin": "doublet", "⟨S²⟩_in_ωB97M-V": 0.754}], "run_times": ["search over shapes, conformers and spins, with the learned potential OrbMol-v2, 3 runs (10 to 21 atoms): 12 to 90 s each on 4 vCPUs (AMD EPYC, Intel Xeon).", "PBE0-D3(BJ) relaxations and vibrations, in the DFT code (21 atoms): 200 s on 8 vCPUs (AMD EPYC).", "single points in four functionals, with PBE0's charges and bond orders, in the DFT code (21 atoms): 116 s on 8 vCPUs (AMD EPYC).", "PBE0-D3(BJ) relaxations and vibrations, in the DFT code, 2 runs (10 to 11 atoms): 15 to 79 s each on 4 vCPUs (AMD EPYC).", "single points in four functionals, with PBE0's charges and bond orders, in the DFT code, 2 runs (10 to 11 atoms): 28 to 70 s each on 4 vCPUs (AMD EPYC).", "CCSD(T) in a triple-zeta basis, and MP2 in a quadruple-zeta one, in the DFT code (21 atoms): 332 s on 16 vCPUs (AMD EPYC).", "CCSD(T) in a triple-zeta basis, and MP2 in a quadruple-zeta one, in the DFT code, 2 runs (10 to 11 atoms): 24 to 150 s each on 8 vCPUs (AMD EPYC).", "PBE0-D3(BJ) single points of the two unrelaxed fragments, in the DFT code (11 atoms): 8 s on 4 vCPUs (AMD EPYC)."]}